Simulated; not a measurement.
{"formula": "Ca2InIrO6", "space_group": "P2_1/c", "property": "altermagnetism and spin splitting", "method": {"name": "r²SCAN", "program": "dft", "known_error": "Its classing of a given order agreed with a second analysis for all 137 antiferromagnets in our tests, so it is as sure as the calculated order and structure."}, "notes": ["These values belong to the calculated collinear order, which may well not be the real one, and another order would have others.", "The values leave out spin–orbit coupling.", "The remaining notes are on the crystal's structure and ground state.", "The magnetic orders were compared without spin–orbit coupling, which is strong on Ir, and can change which is lowest.", "r²SCAN can choose the wrong magnetic order, or give one to a crystal that really has none."], "caution": "The crystal's structure or ground state is in some doubt; see the notes after the results.", "values": {"is_altermagnet": false, "largest_spin_moment_within_a_sphere_μB": 0.82, "best_other_order_less_best_altermagnet_meV_per_magnetic_atom": -3.0}, "structure": {"cell": {"a": 5.457, "b": 5.712, "c": 9.507, "beta": 124.29}, "sites": [["Ca", "4e", 0.2641, 0.0592, 0.7499], ["In", "2a", 0, 0, 0], ["Ir", "2d", 0.5, 0, 0.5], ["O", "4e", 0.1519, 0.0471, 0.2603], ["O", "4e", 0.2625, 0.6846, 0.0497], ["O", "4e", 0.3773, 0.2098, 0.0622]], "relaxed_in": "r²SCAN", "starting_structure": "a calculated one from the Alexandria database"}, "ground_state": {"method": "r²SCAN", "program": "dft", "energy_above_hull_meV_per_atom": 36, "magnetic_order": "antiferromagnetic"}, "notes_on_the_results": {"notes": ["In the calculated order, spins are opposed in all of the Ir–Ir pairs at 5.46 Å and in half at 5.55 Å. The real crystal's pattern can be another.", "It isn't an altermagnet, since a translation takes one spin's atoms to the other's, which makes the two spins' bands the same at every k-point. Of the orders that were searched, the best altermagnet lies 3 meV per Ir higher. That compares the best order of each sort on the structure and k-points of the search's rougher runs, and so leaves out what each gains by relaxing.", "The remaining notes are on the crystal's structure and ground state.", "The ground state's band edges weren't searched for again with spin–orbit coupling, so its gap with that may be too wide.", "Without a U, the gap in r²SCAN of a compound with moments on an open d shell can be several times too narrow.", "By the formula's charges, its Ir has four 5d electrons, and in an octahedron spin–orbit coupling usually leaves such an ion with no moment (J = 0). So the real crystal may well have no moments on Ir, and no order of them. In our tests K₂OsBr₆ and Ba₂YIrO₆ kept their moments even with the coupling, though both are really non-magnetic (Warzanowski et al., doi:10.1103/PhysRevB.108.125120, 2023; and Hammerath et al., arXiv:1707.06027, 2017)."]}}